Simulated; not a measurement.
{"formula": "BaSr2Ga4", "space_group": "Immm", "property": "surface energy and work function", "of": {"face": "(0 1 3)", "termination": "Sr, with Ga at 0.59 Å beneath it as cut"}, "method": {"name": "r²SCAN on a slab", "program": "dft", "known_error": "In our r²SCAN tests, work functions were 0.2 eV too low on average and up to 0.7 (37 faces of 16 crystals), and five elements' mean surface energies within 21% of measurement; compounds' are untested."}, "notes": ["The surface stress is rough: in our test on one face of a metal, it went from 0.8 to 1.9 N/m with the mesh and the thickness.", "The cut breaks 11.1 Ba–Ga (3.57 to 3.60 Å), 11.1 Sr–Ga (3.35 to 3.46 Å), 7.4 Ba–Sr (4.19 Å), 3.7 Sr–Sr (4.18 Å) and 1.9 Ga–Ga (2.63 Å) bonds per nm², for the two new faces together.", "The slab is bare and stoichiometric. A learned potential (PET-OMat) chose its cut and starting positions, from which r²SCAN relaxed it. A reconstruction may have been missed, and no other thickness was tried."], "structure": {"cell": {"a": 4.408, "b": 4.972, "c": 19.357}, "sites": [["Ba", "2a", 0, 0, 0], ["Sr", "4j", 0.5, 0, 0.1843], ["Ga", "4i", 0, 0, 0.432], ["Ga", "4j", 0.5, 0, 0.3654]], "relaxed_in": "r²SCAN", "starting_structure": "a calculated one from the Alexandria database", "slab": {"atoms": 28, "thickness_A": 15.8, "surface_cell": {"a": 4.41, "b": 12.42, "gamma": 79.8}}}, "values": {"surface_energy_J_per_m2": 0.63, "work_function_eV": 2.42, "tensile_surface_stress_averaged_over_directions_N_per_m": 0.5, "outer_atoms_move_out_from_slab_middle_A": {"Sr": -0.27}}, "ground_state": {"method": "r²SCAN", "program": "dft", "energy_above_hull_meV_per_atom": 31, "magnetic_order": "none"}, "notes_on_the_results": {"notes": ["Another cut of this face gives 0.76 J/m²."]}, "run_times": {"this_property": ["The learned potential PET-OMat, first guess at the structure, which DFT may not use (7 atoms): 11 s on 4 vCPUs (AMD EPYC).", "The learned potential PET-OMat, screening and relaxations of candidate slabs, 3 runs (at most 112 atoms): from 29 s (1 face) to 2.6 min (13 faces) on 16 vCPUs, summing to 4.1 min.", "r²SCAN relaxation in a fixed cell, 5 runs (cell with vacuum): from 35 s (14 atoms, 72 k-points, 4 steps) to 4.9 min (56 atoms, 18 k-points, 6 steps) on 16 vCPUs (Intel Xeon), summing to 12 min.", "r²SCAN single point, 10 runs: from 11 s (14 atoms, 143 k-points, cell with vacuum) to 3.7 min (56 atoms, 39 k-points, cell with vacuum) on 16 vCPUs, summing to 14 min.", "Together these used 8.2 vCPU-hours.", "These runs were for 5 cuts of its faces together."]}}